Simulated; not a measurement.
{"title": "Diffusion of Cr through HfB₂, by Hf vacancies", "series": ["Cr in conducting borides, oxides and phosphides, on a metal's site", "Guests in HfB₂, on the Hf site"], "method": "Plane-wave PAW DFT in our DFT code, in a neutral periodic cell of the ideal crystal, of fixed size, at 0 K, with no zero-point energy or spin–orbit coupling. The learned potential PET-OMat-S 1.0 proposed starting structures, and gives none of the values. r²SCAN relaxed them with quicker settings: a 2×2×2 k-mesh, a smearing of 0.2 eV, coarser grids, larger cores for a host's late metals, and plane waves that fade out around 390 eV. r²SCAN's energies are single points at those structures, on a 5×5×5 mesh (interpolated from a coarser one) with that cutoff at 510 eV and a search for lower electronic and magnetic states, and are extrapolated from a smearing of 0.1 eV to none. PBEsol, RPBE and optB86b-vdW gave single points on the coarse mesh, with spin only where r²SCAN has moments and with those structures stretched to each one's own lattice, and take r²SCAN's correction for the mesh.", "search": "The potential found 10 forms and tried 66 paths between them. r²SCAN then made 16 relaxations, screened the saddles that could matter by single points, and made 8 climbing-image elastic bands, from bent starts. No saddle's vibrations were calculated. The search allows one vacancy, within 5.7 Å of the guest, and at most one host atom on a wrong site, so it leaves out clusters of vacancies. This is diffusion through the perfect lattice, while in a real film grain boundaries are often much faster.", "definitions": "The migration barrier is the highest saddle of the lowest path found on which the guest can travel without end, over the defect's lowest form. The pair has to travel as a whole, so the vacancy must also get round the guest, or leave it and come back. A binding energy is positive where the two attract. The activation energies are the highest saddle over the lone guest on its site, with and without the cost of making the vacancy, and hold at low temperature while few guests are paired. But where a vacancy costs less than the binding energy, most guests on these sites are paired in equilibrium, so the one with equilibrium vacancies counts from the pair, and equals the migration barrier. Clusters aren't allowed for. A guest that prefers another sort of site has to pay that difference too. A removed host atom goes to a reservoir at either of two limits. Each is where the host meets that pure element (hexagonal close-packed Hf; α-rhombohedral B) or, if that comes first, where the other element's vacancies cost nothing. Each method has its own limits, which are named as in r²SCAN. These are outer bounds, which ignore antisites, the host's other compounds and any that the guest would form. A relaxation volume is by how much the defect would swell the crystal at a fixed shape (which the bulk modulus also assumes), and directions are on the conventional cell's three axes.", "known_errors": "Against measurements, the main method's activation energies with equilibrium vacancies, taken at a pure element's chemical potential or midway between the two and not at these records' narrower limits, were 51% off on average (2.25 eV, and at worst 101% too high, for Mo in MoSi₂) for 10 cases in TiC, ZrC, NbC, NiAl, MoSi₂, TiSi₂, CoSi₂ and TiN, and 9 were too high. That misses our mark for the values. The other functionals erred alike. The cell's size and the search's limits explain a part. The rest, which wasn't tested, is probably that real samples are off stoichiometry, and diffuse by clusters of defects or along boundaries. So diffusion in a real film may be many decades faster. The barrier wasn't checked apart from the other terms. In tests, a final mesh 1.6 times as dense moved 9 barriers by 0.01 eV on average (0.4% of their size, and 0.03 eV at most), and 21 vacancies' formation energies by 0.03 eV on average (1.4% of their size, and 0.13 eV at most). Cells of twice the size moved 14 barriers by 0.09 eV on average (3.0% of their size, and 0.39 eV at most), and 12 vacancies' formation energies by 0.07 eV on average (2.3% of their size, and 0.29 eV at most). VASP in our DFT code's place moved 7 barriers by 0.01 eV on average (0.3% of their size, and 0.02 eV at most), and 4 vacancies' formation energies by 0.01 eV on average (0.3% of their size, and 0.02 eV at most). The search can miss a lower path or form. Of 53 routes that a test searched again, twice as hard and with other potentials, 4 ended with a saddle or a resting form over 0.1 eV lower, and 2 with one that much higher, by up to 23% of the barrier. Binding energies are less sure in proportion. The denser mesh moved 7 of them by 0.03 eV on average (9% of their size, and 0.06 eV at most), and the larger cells moved 10 by 0.04 eV (10%, and 0.14 eV at most).", "host": {"name": "HfB₂", "structure": "AlB₂ type", "space_group": "P6/mmm (191)", "r²SCAN lattice constants, Å": [3.137, 3.137, 3.479], "r²SCAN bulk modulus, GPa": 258, "supercell": "192 sites, at least 12.55 Å from their images", "formation energy, eV per atom": {"r²SCAN": -1.07, "PBEsol": -1.08, "RPBE": -0.98, "optB86b-vdW": -1.04}, "r²SCAN mean Bader charges, e": {"Hf": 1.7, "B": -0.85}, "r²SCAN chemical potentials, in eV from the pure elements'": {"Hf-rich": {"Hf": 0.0, "B": -1.6}, "B-rich": {"Hf": -3.21, "B": 0.0}}}, "values": {"migration barrier, eV": {"r²SCAN": 5.61, "PBEsol": 5.76, "RPBE": 5.38, "optB86b-vdW": 5.53}, "vacancy's formation energy, eV": {"against pure Hf": {"r²SCAN": 4.62, "PBEsol": 5.1, "RPBE": 4.33, "optB86b-vdW": 4.76}, "Hf-rich": {"r²SCAN": 4.62, "PBEsol": 5.1, "RPBE": 4.33, "optB86b-vdW": 4.76}, "B-rich": {"r²SCAN": 1.41, "PBEsol": 1.86, "RPBE": 1.4, "optB86b-vdW": 1.63}}, "activation energy with equilibrium vacancies, eV": {"Hf-rich": {"r²SCAN": 10.12, "PBEsol": 10.53, "RPBE": 9.48, "optB86b-vdW": 10.0}, "B-rich": {"r²SCAN": 6.91, "PBEsol": 7.3, "RPBE": 6.55, "optB86b-vdW": 6.87}}, "binding energy of the lowest pair, eV": {"r²SCAN": 0.12, "PBEsol": 0.33, "RPBE": 0.23, "optB86b-vdW": 0.3}, "activation energy at a fixed concentration of vacancies, eV": {"r²SCAN": 5.49, "PBEsol": 5.43, "RPBE": 5.15, "optB86b-vdW": 5.24}, "r²SCAN binding energy of a pair 5.43 Å apart, partly with the quicker settings, eV": -0.1, "the path's highest hop that moves the guest": {"in which": "the guest moves 2.99 Å", "its top over the lowest pair, eV": {"r²SCAN": 3.38, "PBEsol": 4.05, "RPBE": 3.47, "optB86b-vdW": 3.78}}, "directions": "That barrier is for travel within the (0 0 1) plane or any equivalent. A vacancy that goes further than 5.7 Å from the guest wasn't tried, and might open more directions at that barrier.", "migration barrier in all three dimensions (an upper bound), eV": {"r²SCAN": 8.8, "PBEsol": 8.93, "RPBE": 8.31, "optB86b-vdW": 8.7}, "agreement": "r²SCAN, PBEsol, RPBE and optB86b-vdW put the migration barrier from 5.38 to 5.76 eV, a spread of 7% of r²SCAN's value."}, "rates": {"about": "Each is log₁₀ of a rate in s⁻¹, as ν exp(−E/kT) with that functional's energy. ν is 4 THz, the frequency in a sine-shaped well of the limiting hop's r²SCAN height, length and mass. That leaves out the entropy and the number of equivalent hops, which can add two or more decades, and an error of 0.1 eV is 0.75 decades at 400 °C.", "one pair's passages over the highest saddle": {"100 °C": {"r²SCAN": -63.2, "PBEsol": -65.2, "RPBE": -60.1, "optB86b-vdW": -62.1}, "400 °C": {"r²SCAN": -29.4, "PBEsol": -30.5, "RPBE": -27.7, "optB86b-vdW": -28.8}, "800 °C": {"r²SCAN": -13.7, "PBEsol": -14.5, "RPBE": -12.7, "optB86b-vdW": -13.4}}}, "the lowest form, in r²SCAN": {"form": "The guest is on a site of Hf, 0.07 Å from its centre. Empty site: Hf (3.1 Å from the guest).", "guest's nearest atoms' distances, Å": {"B": [2.43, 2.43, 2.43, 2.43, 2.48, 2.48, 2.48, 2.48, 2.52, 2.52, 2.52, 2.53], "Hf": [3.07, 3.07]}, "guest's Bader charge, e": 1.09, "guest's Bader volume, Å³": 10.0, "guest's moment, μB": 2.2, "relaxation volume, Å³": -7.9, "guest's moment in the other methods, μB": {"PBEsol": 1.1, "RPBE": 1.67, "optB86b-vdW": 1.31}, "atoms around the guest (x y z from it, Å)": "B -1.51 -0.86 1.69; B -1.51 -0.86 -1.69; B 0.02 -1.74 1.70; B 0.02 -1.74 -1.70; B -1.51 0.94 1.73; B -1.51 0.94 -1.73; B 1.57 -0.84 1.72; B 1.57 -0.84 -1.73; B 0.04 1.85 1.72; B 1.58 0.95 1.72; B 0.04 1.84 -1.72; B 1.58 0.95 -1.72; Hf -3.07 0.03 0.00; Hf 1.56 -2.65 0.00; Hf -1.52 2.76 0.00; Hf 3.16 0.06 0.00; Hf 1.60 2.77 0.00; Hf 0.03 0.06 3.48; Hf 0.04 0.06 -3.49"}, "the highest saddle, in r²SCAN": {"on a hop in which": "an atom of Hf moves 3.05 Å", "that atom's nearest atoms' distances, Å": {"B": [2.15, 2.15, 2.34, 2.34, 2.64, 2.64, 2.65, 2.65], "Cr": [2.58]}, "guest's nearest atoms' distances, Å": {"B": [2.32, 2.32, 2.38, 2.38, 2.39, 2.39, 2.59, 2.6, 2.61, 2.61, 3.0, 3.0], "Hf": [2.58, 2.87, 2.88]}, "guest's Bader charge, e": 0.84, "guest's Bader volume, Å³": 10.0, "guest's moment, μB": 2.31, "relaxation volume, Å³": -0.6, "guest's moment in the other methods, μB": {"PBEsol": 0.46, "RPBE": 1.42, "optB86b-vdW": 0.75}, "atoms around the guest (x y z from it, Å)": "B -0.01 1.51 1.75; B -0.01 1.51 -1.76; B 1.52 0.58 1.74; B 1.52 0.58 -1.74; B -1.54 0.58 1.73; B -1.54 0.58 -1.73; Hf 0.00 -2.58 0.00; B 1.49 -1.25 1.72; B 1.49 -1.25 -1.72; B -1.50 -1.25 1.72; B -1.50 -1.25 -1.73; Hf 1.56 2.41 0.00; Hf -1.57 2.41 0.00; B -0.01 -2.13 2.10; B -0.01 -2.13 -2.10; Hf 3.06 -0.36 0.00; Hf -3.08 -0.36 0.00"}, "path": {"about": "Energies here are r²SCAN's with the quicker settings, over form A, which is the lowest with the final ones. These hops can be repeated without end, and each round advances the guest by 1.57 Å along [0 1 0] on average.", "forms": {"A": {"energy, eV": 0.0, "form": "The guest is on a site of Hf, 0.07 Å from its centre. Empty site: Hf (3.1 Å from the guest)."}}, "hops": [{"from": "A", "to": "A", "in which": "an atom of Hf moves 3.05 Å", "top, eV": 5.58}, {"from": "A", "to": "A", "in which": "the guest moves 2.99 Å", "top, eV": 3.32}]}, "run_times": ["r²SCAN relaxation of the perfect supercell, in our DFT code (192 atoms): 156 s on 16 vCPUs (AMD EPYC).", "r²SCAN single points at the full cutoff, on the fine mesh with a search for lower electronic states, and on the coarse mesh, in our DFT code, 2 runs (191 to 192 atoms): 984 to 1,103 s each on 32 vCPUs (AMD EPYC).", "single points in PBEsol, RPBE, optB86b-vdW, in our DFT code, 2 runs (191 to 192 atoms): 510 to 593 s each on 8 vCPUs (AMD EPYC).", "relaxations of a reference crystal or molecule in each functional, in our DFT code, 8 runs (2 to 36 atoms): 9 to 60 s each on 8 vCPUs (AMD EPYC, Intel Xeon).", "a search for forms and paths with the learned potential PET-OMat-S 1.0, which only proposes structures (191 atoms): 1,828 s on 8 vCPUs (Intel Xeon).", "a stretch of the search for the lowest path, which is many r²SCAN relaxations and elastic bands, in our DFT code (191 atoms): 931 s on one H100.", "r²SCAN single points at the full cutoff, on the fine mesh with a search for lower electronic states, and on the coarse mesh, in our DFT code, 6 runs (191 to 192 atoms): 49 to 64 s each on one H100.", "single points in PBEsol, RPBE, optB86b-vdW, in our DFT code, 2 runs (191 to 192 atoms): 55 to 241 s each on one H100.", "a search for single sites' forms with the learned potential PET-OMat-S 1.0, which only proposes structures, 2 runs (191 to 192 atoms): 119 to 1,089 s each on 4 vCPUs (AMD EPYC).", "r²SCAN relaxations of one site, in our DFT code, 2 runs (191 to 192 atoms): 166 to 1,257 s each on 8 vCPUs (AMD EPYC, AMD EPYC 9755)."]}